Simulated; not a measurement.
{"formula": "Sc3NiRu2Ga3", "space_group": "P-62m", "property": "relaxed structure and formation energy", "method": {"name": "r²SCAN", "program": "dft", "known_error": "On alloys and other crystals with few anions or none in our tests, it missed measured formation enthalpies by 0.05 eV per atom and volumes by 1.5% on average. Its competing phases and elements may have used any of our builds. Put on one zero, their energies agreed within 0.13 meV per atom in nine of ten, but about one magnetic run in fifty ended in another state."}, "notes": ["A learned potential took the relaxation's first steps, and DFT finished it. No distortion of lower symmetry was looked for, except any that an order of spins or orbitals brings, so the crystal may be unstable against one.", "The hull is built from a list of measured and predicted phases of these elements, in the same method. Most of those were relaxed by a learned potential and then loosely by DFT, which in a few left the potential's cell as it was.", "In our tests the cohesive energies of 22 transition metals missed by 0.4 eV per atom on average, and a compound carries its elements' errors in proportion.", "The states at the Fermi level are averaged over about 0.1 eV.", "Our list of phases has no other structure of this formula, so none was compared."], "structure": {"cell": {"a": 7.034, "c": 3.383}, "sites": [["Sc", "3f", 0.3965, 0, 0], ["Ni", "1a", 0, 0, 0], ["Ru", "2d", "1/3", "2/3", 0.5], ["Ga", "3g", 0.7411, 0, 0.5]], "relaxed_in": "r²SCAN", "before_relaxation": {"source": "a calculated one from the Open Quantum Materials Database", "space_group": "P-62m", "cell": {"a": 7.103, "c": 3.377}, "sites": [["Sc", "3f", 0.3952, 0, 0], ["Ni", "1a", 0, 0, 0], ["Ru", "2d", "1/3", "2/3", 0.5], ["Ga", "3g", 0.7364, 0, 0.5]]}}, "values": {"formation_energy_eV_per_atom": -0.615, "energy_above_hull_meV_per_atom": 55, "cohesive_energy_eV_per_atom": 4.82, "band_gap_eV": 0.0, "states_at_fermi_level_per_eV_per_atom": 0.69, "unenhanced_sommerfeld_coefficient_mJ_per_K2_per_mol_of_atoms": 1.62, "density_g_per_cm3": 6.93, "volume_Å3_per_atom": 16.11, "magnetic_order": "none", "dimensions_of_bonding": 3, "is_polar": false, "nearest_neighbours_Å": {"Ni–Ga": 2.49, "Ru–Ga": 2.65, "Sc–Ru": 2.74}, "neighbours": {"Sc": "4 Ru at 2.74 Å, 1 Ni at 2.79 Å, 6 Ga (2 at 2.96 and 4 at 2.98 Å) and 2 Sc at 3.38 Å", "Ni": "6 Ga at 2.49 Å and 3 Sc at 2.79 Å", "Ru": "3 Ga at 2.65 Å and 6 Sc at 2.74 Å", "Ga": "2 Ni at 2.49 Å, 2 Ru at 2.65 Å and 6 Sc (2 at 2.96 and 4 at 2.98 Å)"}, "shortest_distances_of_other_pairs_Å": {"Ga–Ga": 3.15, "Ni–Ni": 3.38, "Ru–Ru": 3.38}, "lowest_mixture_of_other_formulas": [{"formula": "ScRuGa", "space_group": "P-62m", "share_of_atoms": 0.667, "formation_energy_eV_per_atom": -0.665, "structure_is_by_analogy": true}, {"formula": "ScNiGa", "space_group": "Pnma", "share_of_atoms": 0.333, "formation_energy_eV_per_atom": -0.68, "structure_is_by_analogy": true}], "energy_above_that_mixture_meV_per_atom": 55}, "notes_on_the_results": {"notes": ["The formation energy is relative to hcp Sc (ferromagnetic in r²SCAN, unlike the real metal; the moments lower that metal by about 40 meV per Sc atom), ferromagnetic fcc Ni, hcp Ru and α-Ga.", "No lower state came from starting with parallel or opposed spins. The first, coarse run had moments, which died in the relaxation."]}, "run_times": {"relaxation_and_ground_state": ["The learned potential PET-OMat, first guess at the structure, which DFT may not use (9 atoms): 8 s on 4 vCPUs (AMD EPYC).", "r²SCAN single point, 11 runs: from 9 s (9 atoms, 275 k-points, spin-polarised, light settings) to 45 s (18 atoms, 150 k-points, spin-polarised, light settings) on 4 vCPUs (AMD EPYC), summing to 3.5 min.", "r²SCAN single point (18 atoms, 198 k-points, spin-polarised, light settings): 29 s on 16 vCPUs (AMD EPYC).", "r²SCAN relaxation, 3 runs (9 atoms, 5 steps): from 14 s (735 k-points) to 17 s (297 k-points, spin-polarised) on 16 vCPUs (AMD EPYC), summing to 46 s.", "r²SCAN single point with band energies (9 atoms, 432 k-points, bands at 158 k-points): 12 s on 16 vCPUs (AMD EPYC).", "Together these used 38 vCPU-minutes."]}}